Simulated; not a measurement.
{"formula": "Nb12Zn3Al", "space_group": "Pmmm", "property": "plasma frequency and Fermi velocity", "method": {"name": "r²SCAN", "program": "The DFT code and BoltzTraP2 26.3.1", "known_error": "In our tests on 28 metals, its plasma frequencies missed the measured ones by 13% in the median and were mostly too high, most of all in the magnets Fe and FeSn, at 1.7 and 2.6 times the measured."}, "notes": ["BoltzTraP2 interpolated the bands from 16575 irreducible k-points. The sums over the Fermi surface are at 300 K, without spin–orbit coupling. The plasma frequency is Drude's, unscreened. All electrons are taken to have one mean free path λ, which isn't calculated. Correlations that make electrons heavier are left out."], "structure": {"cell": {"a": 5.162, "b": 5.158, "c": 10.306}, "sites": [["Nb", "2m", 0, 0.2506, 0], ["Nb", "2n", 0, 0.251, 0.5], ["Nb", "2s", 0.5, 0, 0.1235], ["Nb", "2s", 0.5, 0, 0.3733], ["Nb", "4x", 0.2495, 0.5, 0.2499], ["Zn", "1f", 0.5, 0.5, 0], ["Zn", "2q", 0, 0, 0.2507], ["Al", "1h", 0.5, 0.5, 0.5]], "relaxed_in": "r²SCAN", "starting_structure": "a calculated one from the Alexandria database"}, "values": {"plasma_frequency_eV": 3.71, "rms_fermi_velocity_1e5_m_per_s": 3.15, "resistivity_times_mean_free_path_1e-16_ohm_m2": 12.3, "lowest_plasma_frequency_eV": 3.56, "highest_plasma_frequency_eV": 3.82, "resistivity_times_mean_free_path_along_best_axis_1e-16_ohm_m2": 11.6, "resistivity_times_mean_free_path_along_worst_axis_1e-16_ohm_m2": 13.5}, "ground_state": {"method": "r²SCAN", "program": "dft", "energy_above_hull_meV_per_atom": 64, "magnetic_order": "none"}, "notes_on_the_results": {"notes": ["The plasma frequency is 3.82 eV along a, 3.73 along b and 3.56 along c, with a root mean square of 3.71. On their own k-mesh, these sums have 0.91 states per eV and atom at the Fermi level.", "The resistivity times λ is 11.6 × 10⁻¹⁶ Ω m² along a, 11.9 along b and 13.5 along c, with a harmonic mean of 12.3."]}, "run_times": {"this_property": ["r²SCAN single point with band energies, 35 runs (16 atoms, 180 k-points): from 13 s (bands at 64 k-points) to 72 s (bands at 1,026 k-points) on 16 vCPUs, summing to 24 min.", "BoltzTraP2, band interpolation and Boltzmann transport, 5 runs (16 atoms): from 4 s (13 bands, 343 irreducible k-points) to 31 s (13 bands, 2,347 irreducible k-points) on 4 vCPUs (AMD EPYC), summing to 52 s.", "BoltzTraP2, band interpolation and Boltzmann transport, 2 runs (16 atoms, 13 bands): 4.9 min (6,156 irreducible k-points) and 20 min (16,575 irreducible k-points) on 32 vCPUs.", "Together these used 20 vCPU-hours."]}}